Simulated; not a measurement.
{"formula": "Sr2MnAmO6", "space_group": "Fm-3m", "property": "magnetic ground state among collinear orders", "method": {"name": "r²SCAN+U (U = 1.7 eV on Mn)", "program": "dft", "known_error": "On oxides and halides with a U in our tests, it told rightly whether a magnet has a net moment or is an antiferromagnet in 158 of 184, missed measured ordered moments by 0.3 μB on average, and gave an order to 10 of 11 that really have none."}, "notes": ["The moments are spins alone, and a site's is that within a sphere whose radius is about 0.4 of its atom's shortest bond.", "The values with spin–orbit coupling rest on a further run, with no atom moved and the spins started along c. All the others leave it out.", "Nearly all the compounds of Am from which the hull is built are copies of like elements' compounds, so a missing competing phase is likelier than usual.", "A partly filled 5f shell has several states in r²SCAN, and a calculation can end in one that is up to 0.1 eV per atom above the lowest, with another gap and another ranking of the magnetic orders. In our tests against measurement, r²SCAN bound trivalent americium too weakly, by about 0.8 eV for each Am atom, and tetravalent by 0.4. So it can make americium divalent where it really isn't.", "The moments on americium are the spins alone, without the orbital moment. In trivalent americium, the usual kind, the orbital moment cancels the spin, so americium may really have no moment.", "The fillings of the 5f orbitals in these states weren't compared, so some of the difference between them may not be a coupling of the spins.", "r²SCAN puts the filled 5f levels of americium too high and the empty ones too low, so the real gap may be much wider than r²SCAN's, as it was by 1.5 to 2 eV in our tests of three dioxides."], "caution": "Some of these results are doubtful; see the notes after them.", "values": {"magnetic_order": "antiferromagnetic", "kind_of_order_is_decided_in_this_method": true, "net_moment_μB_per_formula_unit": 0.0, "site_moments_μB": {"Mn": [2.68, -2.68], "Am": [4.4, -4.4], "O": [0.04, -0.04, 0.0]}, "with_spin_orbit": {"sizes_of_spin_moments_μB": {"Mn": 2.68, "Am": 4.19}}, "without_it_on_the_same_k_points": {"sizes_of_spin_moments_μB": {"Mn": 2.67, "Am": 4.4}}, "list_of_orders": [{"order": "the ground state's order (spins opposed in 2/3 of the Am–Mn pairs at 4.06 Å)", "energy_meV_per_magnetic_atom": -50}, {"order": "spins opposed in 1/3 of the Am–Mn pairs at 4.06 Å", "energy_meV_per_magnetic_atom": -35}, {"order": "parallel spins", "energy_meV_per_magnetic_atom": 0}, {"order": "spins opposed in half of the Am–Mn pairs at 4.06 Å", "energy_meV_per_magnetic_atom": 31}, {"order": "Am opposed to Mn (spins opposed in all of the Am–Mn pairs at 4.06 Å)", "energy_meV_per_magnetic_atom": 106}]}, "structure": {"cell": {"a": 8.115}, "sites": [["Sr", "8c", 0.25, 0.25, 0.25], ["Mn", "4a", 0, 0, 0], ["Am", "4b", 0.5, 0.5, 0.5], ["O", "24e", 0.2342, 0, 0]], "relaxed_in": "r²SCAN+U (U = 1.7 eV on Mn)", "starting_structure": "a guess, made by putting other elements into another crystal's structure, with its cell estimated from like compounds, by learned potentials and a fit to DFT's volumes"}, "ground_state": {"method": "r²SCAN+U", "program": "dft", "energy_above_hull_meV_per_atom": 64}, "notes_on_the_results": {"notes": ["By their coarse meshes of k-points, the list's energies can be several meV off.", "Another structure of this formula, one built by analogy with a form of Sr₂CeMnO₆, in space group P2_1/c, lies 21 meV per atom below the crystal.", "Spins are opposed in 2/3 of the Am–Mn pairs at 4.06 Å and in 2/3 of the Am–Am pairs at 5.74 Å. The spins form alternating (110) layers, 2.9 Å apart. The pairs that O bridges at over 140° are Am–O–Mn at 4.06 Å (180°), 2/3 opposed.", "This is the lowest state found from five collinear starts. The list's distances and energies, per Mn or Am atom, are from rougher runs with fewer k-points, on the structure relaxed from parallel spins. With the two compared states relaxed and with the full k-points, this state lies 74 meV per Mn or Am atom below parallel spins. In the list, the states at −35, 0 and +106 are metals.", "In its magnetic order, a distortion strains the crystal by up to 1.0%, which is averaged out in the structure that is given. Before that averaging, Am has 6 O (4 at 2.14 and 2 at 2.19 Å).", "A run that starts from free atoms' orbitals, with high parallel spins, ends instead in a metal. Before DFT's relaxation, which may have begun from a structure that a learned potential had relaxed, that lies 10 meV per atom above the lowest state that a search of the orbitals finds."]}}